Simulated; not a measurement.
{"formula": "Cu2ZnSiS4", "space_group": "Pc", "property": "electric field gradients and quadrupole couplings", "method": {"name": "r²SCAN", "program": "dft", "known_error": "In our tests on 74 crystals, 83 quadrupole couplings of various elements lay typically 10% from the measured ones, and within 25% four times in five, though small ones can be far off."}, "notes": ["The gradients are for atoms at rest. Vzz is the tensor's principal value of largest size. A coupling is the size of eQVzz/h, for the isotope's tabulated quadrupole moment Q (Stone, IAEA, INDC(NDS)-0833, 2021). A site's number counts its element's sites in the structure's order.", "The remaining notes are on the crystal's structure and ground state.", "r²SCAN puts Cu's and Ag's filled d levels too high, so such a compound's gap is typically 0.6 to 1.1 eV too narrow, and can close."], "caution": "Some of these results are doubtful; see the notes after them.", "structure": {"cell": {"a": 6.111, "b": 6.368, "c": 9.575, "beta": 129.64}, "sites": [["Cu", "2a", 0, 0.154, 0], ["Cu", "2a", 0.2452, 0.3287, 0.7503], ["Zn", "2a", 0.7465, 0.3254, 0.2463], ["Si", "2a", 0.5031, 0.1733, 0.4987], ["S", "2a", 0.1562, 0.1751, 0.503], ["S", "2a", 0.376, 0.3298, 0.2584], ["S", "2a", 0.6206, 0.1424, 0.9944], ["S", "2a", 0.8623, 0.3262, 0.7395]], "relaxed_in": "r²SCAN", "starting_structure": "a calculated one from the Materials Project"}, "values": {"sites": {"Cu1": {"Vzz_1e21_V_per_m2": 1.77, "asymmetry": 0.42, "Vzz_axis": "at 66° to its shortest bond (to S)", "isotope": "63Cu", "quadrupole_coupling_size_MHz": 9.43, "highest_NQR_line_MHz": 4.85}, "Cu2": {"Vzz_1e21_V_per_m2": 1.71, "asymmetry": 0.73, "Vzz_axis": "at 89° to its shortest bond (to S)", "isotope": "63Cu", "quadrupole_coupling_size_MHz": 9.09, "highest_NQR_line_MHz": 4.93}, "Zn": {"Vzz_1e21_V_per_m2": -1.15, "asymmetry": 0.93, "isotope": "67Zn", "quadrupole_coupling_size_MHz": 3.38, "highest_NQR_line_MHz": 0.905}, "Si": {"Vzz_1e21_V_per_m2": -0.178, "asymmetry": 0.98}, "S1": {"Vzz_1e21_V_per_m2": 10.4, "asymmetry": 0.3, "isotope": "33S", "quadrupole_coupling_size_MHz": 17.4, "highest_NQR_line_MHz": 8.85}, "S2": {"Vzz_1e21_V_per_m2": 8.84, "asymmetry": 0.44, "isotope": "33S", "quadrupole_coupling_size_MHz": 14.8, "highest_NQR_line_MHz": 7.65}, "S3": {"Vzz_1e21_V_per_m2": 9.16, "asymmetry": 0.35, "isotope": "33S", "quadrupole_coupling_size_MHz": 15.4, "highest_NQR_line_MHz": 7.84}, "S4": {"Vzz_1e21_V_per_m2": 8.84, "asymmetry": 0.41, "isotope": "33S", "quadrupole_coupling_size_MHz": 14.8, "highest_NQR_line_MHz": 7.62}}}, "ground_state": {"method": "r²SCAN", "program": "dft", "energy_above_hull_meV_per_atom": 0, "magnetic_order": "none"}, "notes_on_the_results": {"notes": ["By Löwdin's projections, Cu1's d orbitals hold 9.83 electrons, and dxy + dx²−y² − (dxz + dyz)/2 − dz² is +0.01, with z along the axis of Vzz; Cu2's d orbitals hold 9.82 electrons, and dxy + dx²−y² − (dxz + dyz)/2 − dz² is +0.01, with z along the axis of Vzz. These counts move charge from anions to cations, so they compare only between sites with like neighbours, and to about 0.03 electron. A positive imbalance makes Vzz more positive, but uneven p orbitals, which aren't counted, often outweigh it.", "Where the asymmetry is near 1, Vzz's sign and axis say little."]}, "run_times": {"this_property": ["r²SCAN single point with electric field gradients (16 atoms, 150 k-points): 15 s on 16 vCPUs (AMD EPYC).", "r²SCAN single point (16 atoms, 150 k-points): 23 s on 16 vCPUs (Intel Xeon).", "Together these used 10 vCPU-minutes."]}}